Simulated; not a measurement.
{"formula": "InSiTe3", "space_group": "P-31m", "property": "point defect", "of": {"defect": "I on Te's site"}, "method": {"name": "DD-RSH-CAM supercell at one k-point, with the atoms held where r²SCAN+rVV10 left them after a search in PBEsol, and corrected for its size", "program": "VASP 6.6.1, with our DFT code for the band gap and the permittivities, and pydefect 0.10.1 for the correction", "known_error": "Seventeen donors' levels were 0.19 eV from measured ones on average, but the six deeper than 0.1 eV were 0.4 off and the worst 1.7."}, "notes": ["Charges from +1 to −1 were calculated, in a supercell of 50 atoms whose images lie 10.1 Å apart. There, at one mean-value k-point, away from Γ, VASP relaxed eight defect structures with PBEsol, and then, with r²SCAN+rVV10, the best at each charge that the defect held. A relaxation stops, often at its first step in the second functional, once it is predicted to gain under 4 meV more in the first or 8 meV in the second, and that gain is counted. One that runs out of steps may have up to 50 meV left. The size correction (after Kumagai and Oba) uses a static permittivity of 9 to 21 by axis.", "A DX centre isn't ruled out, since the search has missed that deep state of charge −1 in other such donors. Only the nearest neighbours are listed, so longer bonds may be left out.", "A shallow level's depth isn't the hybrid's own, since the model takes its mass and permittivity from the study in r²SCAN.", "The remaining notes are on the crystal's structure and ground state.", "Without spin–orbit coupling, a narrow gap in r²SCAN+rVV10 of a compound of Sb, Te, Hg or Tl can be too wide as well as too narrow.", "With spin–orbit coupling a gap in r²SCAN+rVV10 is usually too narrow, so it needn't be nearer the real one than the gap without."], "caution": "Some of these results are doubtful; see the notes after them.", "structure": {"cell": {"a": 7.076, "c": 7.212}, "sites": [["In", "2c", "1/3", "2/3", 0], ["Si", "2e", 0, 0, 0.1602], ["Te", "6k", 0.3389, 0, 0.2627]], "relaxed_in": "r²SCAN+rVV10", "starting_structure": "a calculated one from the Materials Project"}, "values": {"host_band_gap_eV": 1.04, "stable_charges": [1, 0], "further_charges_may_be_stable": true, "transition_levels": [{"charges": "+1/0", "above_valence_band_eV": 1.03, "below_conduction_band_eV": 0.02, "kind": "shallow donor"}]}, "ground_state": {"method": "r²SCAN+rVV10", "program": "our DFT code", "energy_above_hull_meV_per_atom": 0, "magnetic_order": "none"}, "notes_on_the_results": {"notes": ["VASP then ran DD-RSH-CAM on two of the defect's structures and on the perfect cell, with the atoms held. Those are the states that were stable in r²SCAN or might become so, and the hybrid hasn't tested any other charge. The valence-band top is the perfect cell's highest level, moved by r²SCAN's step from its k-point to the true top, and the gap of 1.0 eV is DD-RSH-CAM's by our DFT code. These values leave out spin–orbit coupling, which narrows the ground state's gap by 0.10 eV. DD-RSH-CAM's share of exact exchange falls from 100% at short range to 9% at long range, which is the inverse of the crystal's electronic permittivity, and is half way between at 0.4 Å.", "As the Fermi level rises through the gap, the defect's charge goes from +1 to 0. (+1/0) is shallow: no deeper state of its electron was found, and a hydrogen-like model with a calculated band mass of 0.31 free-electron masses binds it by roughly 0.016 eV. No negative state was found to be stable in the gap.", "Counting from the valence-band top, the study from r²SCAN+rVV10's energies, in HSE06's gap of 1.0 eV, has (+1/0) shallow, about 0.016 eV from the conduction-band bottom by a hydrogen-like model.", "At a charge of +1, it has 1 Si at 2.53 Å, where Te had 1 Si at 2.51 Å and 2 In at 3.01 Å.", "In DD-RSH-CAM some of the charge is in a band at a charge of 0, so that state is left out.", "These further numbers aren't settled. A state at a charge of 0 isn't counted, since some of the charge is in a band. If it is counted, then by DD-RSH-CAM's own states, at +1 and 0, (+1/0) lies 0.09 eV inside the conduction band. The energy of so spread an electron depends on the cell. At its one k-point, the perfect crystal's lowest empty level lies 0.35 eV above the conduction-band bottom, and the electron gains up to 0.15 eV by exchange with itself."]}, "run_times": {"this_property": ["Our DFT code, r²SCAN DFPT permittivity and Born charges with their ground state (10 atoms, 81 k-points, 192-point k-mesh for the density and further k-points of its own for the field's response): 61 s on 16 vCPUs (AMD EPYC).", "Our DFT code, RPA@r²SCAN dielectric matrix at one q-point with its ground state (10 atoms, 3 k-points, 1,305 empty bands, 150 eV screening cutoff): 30 s on 16 vCPUs (AMD EPYC).", "Our DFT code, DD-RSH-CAM single point (10 atoms, 4×4×4 k-mesh): 46 s on 16 vCPUs (AMD EPYC).", "Our DFT code, DD-RSH-CAM's screened stand-in single point with band energies (10 atoms, 4×4×4 k-mesh, bands at 3 k-points): 1.8 min on 16 vCPUs (AMD EPYC).", "Our DFT code, r²SCAN single point, 2 runs (10 atoms): 5 s (4×4×4 k-mesh) and 7 s (150 k-points) on 4 vCPUs (AMD EPYC).", "Our DFT code, r²SCAN single point with band energies (10 atoms, 81 k-points, bands at 66 k-points): 5 s on 16 vCPUs (AMD EPYC).", "Our DFT code, r²SCAN single point with band energies, 4 runs (10 atoms): from 6 s (4×4×4 k-mesh, bands at 4 k-points) to 8 s (81 k-points, bands at 33 k-points) on 4 vCPUs (AMD EPYC), summing to 29 s.", "Our DFT code, HSE06 single point with band energies (10 atoms, 4×4×4 k-mesh, bands at 3 k-points): 86 s on 16 vCPUs (AMD EPYC).", "Our DFT code, r²SCAN DFPT Γ-point phonons, permittivity and Born charges with their ground state (10 atoms, 81 k-points, 192-point k-mesh for the density and further k-points of its own for the field's response): 76 s on 16 vCPUs (AMD EPYC).", "pydefect, finite-size charge corrections, 8 runs: 2 to 3 s each on 4 vCPUs (AMD EPYC), summing to 22 s.", "Its runs, timed or not, include those on the perfect crystal, and the semilocal search for the defect's structures."]}}